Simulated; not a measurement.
{"formula": "ZnTiO3", "space_group": "R3c", "property": "point defect", "of": {"defect": "O vacancy"}, "method": {"name": "HSE06 supercell at one k-point, with the atoms held where r²SCAN left them after a search in PBEsol, and corrected for its size", "program": "VASP 6.6.1, with our DFT code for the band gap and the permittivities, and pydefect 0.10.1 for the correction", "known_error": "Seven anion vacancies' levels were 0.5 eV from measured ones on average."}, "notes": ["Charges from +2 to −2 were calculated, in a supercell of 80 atoms whose images lie 10.2 Å apart. There, at one mean-value k-point, away from Γ, VASP relaxed ten defect structures with PBEsol, and then, with r²SCAN, the best at each charge that the defect held. A relaxation stops, often at its first step in the second functional, once it is predicted to gain under 4 meV more in the first or 8 meV in the second, and that gain is counted. One that runs out of steps may have up to 50 meV left. The size correction (after Kumagai and Oba) uses a static permittivity of 28 to 37 by axis.", "The remaining notes are on the crystal's structure and ground state.", "A real form can lie above another if it is made at high pressure or temperature. DFT can also misrank two forms, as r²SCAN puts rutile above anatase, and hcp Co above bcc.", "In a wide-gap oxide of Ti, V, Nb, Ta, Mo or W, the gap in r²SCAN is typically 0 to 15% below the measured edge of absorption, by our tests."], "caution": "Some of these results are doubtful; see the notes after them.", "structure": {"cell": {"a": 5.083, "c": 13.752}, "sites": [["Zn", "6a", 0, 0, 0], ["Ti", "6a", 0, 0, 0.2204], ["O", "18b", 0.0429, 0.3434, 0.2829]], "relaxed_in": "r²SCAN", "starting_structure": "a calculated one from the Materials Project"}, "values": {"host_band_gap_eV": 4.57, "stable_charges": [2, 0, -1], "transition_levels": [{"charges": "+2/0", "above_valence_band_eV": 3.37, "below_conduction_band_eV": 1.2}, {"charges": "0/-1", "above_valence_band_eV": 3.98, "below_conduction_band_eV": 0.59}]}, "ground_state": {"method": "r²SCAN", "program": "our DFT code", "energy_above_hull_meV_per_atom": 35, "magnetic_order": "none"}, "notes_on_the_results": {"notes": ["VASP then ran HSE06 on four of the defect's structures and on the perfect cell, with the atoms held. Those are the states that were stable in r²SCAN or might become so, and the hybrid hasn't tested any other charge. The valence-band top is the perfect cell's highest level, moved by r²SCAN's step from its k-point to the true top, and the gap of 4.6 eV is HSE06's by our DFT code.", "As the Fermi level rises through the gap, the defect's charge goes from +2 to 0, then −1. (+2/0) lies 3.37 eV above the valence-band top and 1.20 eV below the conduction-band bottom. It takes more than one electron at once (negative U), and there the charge +1 lies 0.16 eV higher. (0/−1) lies 3.98 eV above the valence-band top and 0.59 eV below the conduction-band bottom.", "Counting from the valence-band top, the study from r²SCAN's energies, in the same gap, has (+2/0) at 3.26 eV; (0/−1) at 4.39 eV.", "At a charge of +2, its 2 nearest Ti (at first 1.86 to 2.12 Å away) move by 0.2 to 0.4 Å outwards, and its 2 nearest Zn (at first 2.01 to 2.24 Å away) move about 0.2 Å outwards. At a charge of 0, its 2 nearest Ti (at first 1.86 to 2.12 Å away) move about 0.1 Å outwards, and its 2 nearest Zn (at first 2.01 to 2.24 Å away) move by 0.1 to 0.6 Å inwards. At a charge of −1, with one unpaired electron and 70% of the atoms' spin on one Ti, its 2 nearest Ti (at first 1.86 to 2.12 Å away) move about 0.1 Å outwards, and its 2 nearest Zn (at first 2.01 to 2.24 Å away) move by 0.1 to 0.6 Å inwards.", "At a charge of −1, HSE06 leaves a force of 1.4 eV/Å, net of any in the perfect cell, on an atom, so that state might gain up to some tenths of an eV by relaxing.", "In the study in r²SCAN, the last electron at a charge of −1 is bound hardly more deeply, if at all, than one that traps itself in the perfect crystal, which gains 0.46 eV with its self-interaction avoided. So it may belong or pass to the host, and that charge may not be stable. In such a compound of Ti, HSE06's gap may be too wide as well as too narrow, and the levels' depths err with it.", "The remaining notes are on the crystal's structure and ground state.", "Another structure of this formula, one from the Materials Project in space group R-3, lies 26 meV per atom below the crystal."]}, "run_times": {"this_property": ["Our DFT code, r²SCAN single point (10 atoms, 108 k-points): 6 s on 4 vCPUs (Intel Xeon 6975P-C).", "Our DFT code, HSE06 single point with band energies (10 atoms, 4×4×4 k-mesh, bands at 2 k-points): 19 s on 16 vCPUs (AMD EPYC).", "Our DFT code, r²SCAN single point with band energies (10 atoms, 6×6×6 k-mesh, bands at 4 k-points): 11 s on 4 vCPUs (AMD EPYC).", "Our DFT code, r²SCAN DFPT Γ-point phonons, permittivity and Born charges with their ground state (10 atoms, 108 k-points, further k-points of its own for the field's response): 24 s on 4 vCPUs (AMD EPYC 9R45).", "pydefect, finite-size charge corrections, 14 runs: 2 to 3 s each on 4 vCPUs (AMD EPYC), summing to 37 s.", "Its runs, timed or not, include those on the perfect crystal, and the semilocal search for the defect's structures."]}}